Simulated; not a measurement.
{"property": "how strain changes a hop's barrier", "host": "monoclinic ZrO2", "formula": "ZrO2", "defect": "an interstitial Ti", "symbol": "Ti_i", "method": "Plane-wave PAW DFT, in a supercell of 144 sites with one k-point away from Γ, Gaussian smearing of 0.01 eV and no symmetry, at 0 K and without vibrations, dispersion or spin–orbit coupling. The starts are the lowest form and the highest saddle of the lowest path for long-range travel that a search with elastic bands had found in r²SCAN, without strain and with an older build. r²SCAN relaxed the atoms to 0.005 eV/Å without strain, and to 0.01 at each strain of the series. The saddle, to twice those forces, came from a minimum-mode search that tested its curvature and order once but not its ends, and was mostly followed by relaxations across that mode and our own Newton steps along it. HSE06 and PBEsol each moved the atoms again, without strain. Each method has its own lattice and elastic constants, and its cutoff's middle is 570 eV in r²SCAN, 510 eV in HSE06 and 510 eV in PBEsol. Each relaxed cell was searched for lower electronic states. A strained one starts from the unstrained structure and magnetic order, so another form may come lower under strain. Dipoles come from the stress less the perfect supercell's, averaged over the defect's own symmetry. Charged formation energies have Kumagai and Oba's correction, with r²SCAN's static permittivity and its slope in the strain. Their dipoles take the band edge's own slope, in place of the program's estimated offset. A barrier is a plain difference of energies.", "known_error": "This kind missed its check against measurements. The main methods missed five measured migration volumes, all small, by 93% of their mean size on average. Only one was in a host with a gap, germanium, where r²SCAN has the right sign but over twice the size. No saddle's anisotropy was checked. A migration volume can depend on the supercell's size, mostly in oxides and Ge. In r²SCAN a larger supercell changed 13 of 77 migration volumes by over 10% and 0.5 Å³, with a median of 19% among those. Ten of them were among the 32 in oxides, and two among the five in Ge.", "definitions": "Strain and stress are positive in tension. The conventional cell's a lies along x and its b in the plane of x and y, and tensors are listed as xx, yy, zz, yz, xz and xy. The elastic dipole is minus the formation energy's slope in the strain, with the atoms' chemical potentials fixed. The relaxation volume is that energy's slope in the pressure, where 1 Å³ is 6.24 meV/GPa. It's the crystal's change of volume at a fixed number of sites. An atom's listed neighbours are only its nearest, and may leave out bonds that are over about a tenth longer. A charged defect's values depend on where its electrons go, and have the Fermi level tied to the valence band's top unless they name the conduction band. Where a strain splits either edge, dipoles and slopes take its mean. The barrier is the saddle's energy over the lowest form's, which needn't lie beside it, and leaves out the defect's formation. The migration dipole is the saddle's less the mean over the lowest form's orientations, and a positive migration volume means that pressure raises the barrier. Under biaxial strain the crystal is a film on the named plane with a free face, and under uniaxial stress a bar along the named direction with free sides, both by linear elasticity.", "notes": ["Another saddle on the path lay within 0.15 eV of this one, and could become the highest under strain.", "This charge needn't be the stable one at a given Fermi level.", "Without strain, one such path runs only along one line, or any equivalent one, and the search found none as low that spreads further.", "At a volume change of +1.5% in r²SCAN, the saddle may have changed its form, as an atom moved 0.33 Å.", "At a biaxial strain of +2% in r²SCAN, the saddle may have changed its form, as an atom moved 0.40 Å.", "At a uniaxial strain of +1% in r²SCAN, the saddle may have changed its form, as an atom moved 0.35 Å."], "host_crystal": {"space_group": "P2_1/c", "a_b_c_Å": {"r²SCAN": [5.153, 5.225, 5.33], "HSE06": [5.15, 5.197, 5.323], "PBEsol": [5.128, 5.211, 5.296]}, "β_in_r²SCAN_degrees": 99.4, "volume_per_atom_Å3": {"r²SCAN": 11.8, "HSE06": 11.71, "PBEsol": 11.63}, "bulk_modulus_GPa": {"r²SCAN": 176, "HSE06": 203, "PBEsol": 170}, "elastic_constants_in_r²SCAN_GPa": {"C11": 320, "C12": 175, "C13": 88, "C15": 48, "C22": 399, "C23": 166, "C25": -6, "C33": 248, "C35": 9, "C44": 86, "C46": -10, "C55": 89, "C66": 130}, "band_gap_eV": {"r²SCAN": 4.15, "HSE06": 5.3, "PBEsol": 3.59}, "gap_under_pressure_meV_per_GPa": {"r²SCAN": 0.8, "HSE06": -3.6, "PBEsol": 6.0}}, "lowest_form": {"charge": 4, "net_spin_μB": 0, "structure_in_r²SCAN": {"point_group_within_0.1_Å": "1", "in_words": "One Ti lies between the sites, with 5 O at 1.83 to 1.97 Å and 1 Zr at 2.64 Å. The host's other largest moves are Zr by 0.49 Å, Zr by 0.36 Å and O by 0.34 Å.", "nearest_atoms_Å": ["Ti 0.00 0.00 0.00", "O 0.92 -1.40 -0.72", "O -1.67 -0.80 0.19", "O 0.33 1.02 -1.55", "O 0.48 -0.52 1.75", "O -0.10 1.78 0.85", "Zr -1.62 0.64 1.99", "Zr 2.38 0.07 -1.57"]}, "Bader_charges_and_volumes_in_r²SCAN": "Ti +2.18 e and 7.0 Å³; the perfect host's O -1.34 e and 12.7 Å³; the perfect host's Zr +2.69 e and 10.0 Å³", "elastic_dipole_eV": {"r²SCAN": [7.0, 23.8, 16.0, 0.7, -3.0, -8.3], "HSE06": [10.0, 23.9, 22.0, 1.0, -3.7, -8.4], "PBEsol": [4.8, 23.3, 12.9, 0.6, -2.1, -7.8]}, "relaxation_volume_Å3": {"r²SCAN": 12.0, "HSE06": 14.3, "PBEsol": 9.8}, "relaxation_volume_with_the_Fermi_level_at_the_conduction_band_Å3": {"r²SCAN": 12.5, "HSE06": 12.0, "PBEsol": 13.6}}, "saddle": {"charge": 4, "net_spin_μB": 0, "structure_in_r²SCAN": {"point_group_within_0.1_Å": "1", "in_words": "One Ti lies between the sites, with 4 O at 1.79 to 1.95 Å and 2 O at 2.13 to 2.19 Å. One O has 1 Ti at 1.79 Å and 2 Zr at 2.10 to 2.16 Å, and lies 0.56 Å from a site of O, which in the perfect crystal has 3 neighbours at a mean 2.09 Å. The host's other largest moves are Zr by 0.77 Å, O by 0.70 Å, O by 0.68 Å and O by 0.46 Å.", "nearest_atoms_Å": ["O 0.49 0.74 0.08", "Ti -0.49 -0.74 -0.08", "O 0.70 -1.94 0.65", "O -1.54 -1.84 -1.17", "O -1.77 -1.30 1.29", "Zr 2.29 -0.35 -0.01", "O -1.66 0.69 -1.14", "Zr -1.00 2.26 0.40", "O 1.03 -1.08 -1.61", "Zr -0.20 -0.20 -2.93", "O 1.25 -1.50 -4.21"]}, "Bader_charges_and_volumes_in_r²SCAN": "Ti +2.18 e and 6.8 Å³; O -1.20 e and 11.9 Å³", "elastic_dipole_eV": {"r²SCAN": [15.0, 31.7, 26.5, -3.6, 9.8, 7.7], "HSE06": [17.6, 29.6, 33.7, -3.6, 8.6, 7.4], "PBEsol": [12.8, 30.9, 22.9, -3.5, 10.5, 7.0]}, "relaxation_volume_Å3": {"r²SCAN": 17.2, "HSE06": 19.8, "PBEsol": 14.4}, "relaxation_volume_with_the_Fermi_level_at_the_conduction_band_Å3": {"r²SCAN": 17.7, "HSE06": 17.5, "PBEsol": 18.2}}, "hop": {"largest_moves_between_its_ends": "Ti by (-0.3, 0.0, -2.4) Å and Zr by (0.8, -0.2, -1.5) Å", "barrier_eV": {"r²SCAN": 2.23, "HSE06": 2.18, "PBEsol": 2.19}, "migration_dipole_eV": {"r²SCAN": [8.0, 8.0, 10.6, -3.6, 12.8, 7.7], "HSE06": [7.6, 5.7, 11.8, -3.6, 12.4, 7.4], "PBEsol": [8.0, 7.7, 10.0, -3.5, 12.6, 7.0]}, "migration_volume_Å3": {"r²SCAN": 5.3, "HSE06": 5.5, "PBEsol": 4.6}, "slopes_of_the_barrier": {"meV_per_%_of_biaxial_strain": {"(0 0 1)": {"r²SCAN": -7, "HSE06": 29, "PBEsol": -18}}, "meV_per_%_of_strain_under_uniaxial_stress": {"[1 0 0]": {"r²SCAN": 30, "HSE06": 25, "PBEsol": 31}}}, "classical_rates_with_an_assumed_prefactor_of_1e13_per_s": {"at_400_°C": {"log10_of_hops_per_s": {"r²SCAN": -3.7, "HSE06": -3.3, "PBEsol": -3.4}, "factor_at_1_GPa_of_pressure": {"r²SCAN": 0.57, "HSE06": 0.55, "PBEsol": 0.61}, "range_of_the_methods_in_decades": 0.4}}}, "agreement_of_the_methods": "Each of the defect's volumes and slopes has 3 methods. Of the 7 that aren't close to zero, they differ on the sign of 1 (the biaxial slope for the barrier on (0 0 1)), and their range is a median 19% of the largest size.", "series_in_r²SCAN": {"hydrostatic_pressure": {"volume_change_%": [-1.5, 0.0, 1.5], "pressure_GPa": [2.44, 0.0, -2.84], "lowest_form": {"mean_distance_from_Ti_to_its_5_nearest_O_Å": [1.885, 1.887, 1.889]}, "saddle": {"mean_distance_from_Ti_to_its_4_nearest_O_Å": [1.866, 1.865, 1.861]}, "barrier_eV": [2.284, 2.231, 2.126]}, "biaxial_strain_on_(0 0 1)": {"strain_%": [-2.0, -1.0, 0.0, 1.0, 2.0], "stress_GPa": [-7.99, -4.03, 0.0, 3.92, 7.67], "volume_change_per_unit_strain": 0.99, "lowest_form": {"mean_distance_from_Ti_to_its_5_nearest_O_Å": [1.885, 1.886, 1.887, 1.888, 1.889]}, "saddle": {"mean_distance_from_Ti_to_its_4_nearest_O_Å": [1.899, 1.873, 1.865, 1.873, 1.879]}, "barrier_eV": [2.176, 2.212, 2.231, 2.19, 2.065]}, "uniaxial_stress_along_[1 0 0]": {"strain_%": [-1.0, 0.0, 1.0], "stress_GPa": [-2.08, 0.0, 2.22], "volume_change_per_unit_strain": 0.52, "lowest_form": {"mean_distance_from_Ti_to_its_5_nearest_O_Å": [1.888, 1.887, 1.886]}, "saddle": {"mean_distance_from_Ti_to_its_4_nearest_O_Å": [1.87, 1.865, 1.862]}, "barrier_eV": [2.182, 2.231, 2.211]}}, "run_times": ["r²SCAN relaxation and search for lower states of the perfect supercell, in the DFT code (144 atoms): 147 s on 8 vCPUs (AMD EPYC).", "r²SCAN relaxation and search for lower states, in the DFT code (145 atoms): 307 s on 8 vCPUs (AMD EPYC).", "r²SCAN relaxations and searches for lower states under strain of the perfect supercell, in the DFT code, 3 runs (144 atoms): 333 to 593 s each on 8 vCPUs (AMD EPYC).", "r²SCAN relaxations and searches for lower states under strain, in the DFT code (145 atoms): 2,208 s on 8 vCPUs (AMD EPYC).", "r²SCAN saddle search and search for lower states, in the DFT code (145 atoms): 984 s on 8 vCPUs (AMD EPYC).", "r²SCAN saddle searches and searches for lower states under strain, in the DFT code (145 atoms): 6,122 s on 8 vCPUs (AMD EPYC).", "HSE06 relaxation and search for lower states of the perfect supercell, in the DFT code (144 atoms): 37 s on one H200.", "HSE06 relaxation and search for lower states, in the DFT code (145 atoms): 33 s on one H200.", "HSE06 saddle search and search for lower states, in the DFT code (145 atoms): 60 s on one H200.", "PBEsol relaxation and search for lower states of the perfect supercell, in the DFT code (144 atoms): 89 s on 8 vCPUs (AMD EPYC).", "PBEsol relaxation and search for lower states, in the DFT code (145 atoms): 124 s on 8 vCPUs (AMD EPYC).", "PBEsol saddle search and search for lower states, in the DFT code (145 atoms): 233 s on 8 vCPUs (Intel Xeon)."]}